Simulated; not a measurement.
{"formula": "AgIrF5", "space_group": "C2/c", "property": "band gap and magnetic moments under pressure", "method": {"name": "r²SCAN, from cells of slightly less and more volume with the shape and atoms relaxed, at 0 K", "program": "dft", "known_error": "In our tests of r²SCAN on nine mostly stiff crystals without moments, the gap's dE/d ln V was on average 1.0 eV from the measured one and its dE/dP 7 meV per GPa, though a soft crystal's error per GPa can be many times that, and those tests say nothing of a magnet's slopes."}, "notes": ["The slopes leave out spin–orbit coupling, which can change them.", "The remaining notes are on the crystal's structure and ground state.", "The magnetic orders were compared without spin–orbit coupling, which is strong on Ir, and can change which is lowest.", "r²SCAN can choose the wrong magnetic order, or give one to a crystal that really has none."], "caution": "Some of these results are doubtful; see the notes after them.", "structure": {"cell": {"a": 7.82, "b": 7.97, "c": 7.37, "beta": 115.85}, "sites": [["Ag", "4a", 0, 0, 0], ["Ir", "4b", 0, 0.5, 0], ["F", "4e", 0, 0.4004, 0.25], ["F", "8f", 0.0612, 0.2764, 0.9536], ["F", "8f", 0.2319, 0.0502, 0.358]], "relaxed_in": "r²SCAN", "starting_structure": "a guess, made by putting other elements into another crystal's structure, and relaxing or resizing it with learned potentials"}, "values": {"gap_slope_with_pressure_meV_per_GPa": null, "gap_slope_with_log_volume_eV": null, "least_direct_gap_slope_with_log_volume_eV": null, "log_moment_slope_with_log_volume": null, "hydrostatic_bulk_modulus_GPa": null}, "ground_state": {"method": "r²SCAN", "program": "dft", "energy_above_hull_meV_per_atom": 14, "band_gap_eV": 0.53, "band_gap_with_spin_orbit_eV": 0.44, "magnetic_order": "antiferromagnetic", "kind_of_order_is_decided_in_this_method": false}, "notes_on_the_results": {"notes": ["Under pressure the cell has a strain that costs next to nothing, so no slope is given.", "Its elastic constants didn't settle whether the structure is mechanically stable, and these results are for it with its symmetry kept.", "The remaining notes are on the crystal's structure and ground state.", "The crystal lies 14 meV per atom above another structure of this formula, one built by analogy with a form of AgGeF₅, in space group C2/c too but with its atoms arranged differently.", "The magnetic order is undecided, since the lowest states are too close to rank with confidence.", "The gap depends on the order: in r²SCAN and on the same k-points, another state, with a net moment of 1.0 μB per formula unit, has a gap that is 0.15 eV narrower.", "Without a U, the gap in r²SCAN of a compound with moments on an open d shell can be several times too narrow."]}, "run_times": {"this_property": ["r²SCAN relaxation in a fixed cell, 7 runs (28 atoms, 105 k-points, spin-polarised): from 80 s (2 steps) to 3.1 min (4 steps) on 16 vCPUs (AMD EPYC), summing to 16 min."]}}